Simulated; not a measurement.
{"formula": "Ba4Au3Si20", "space_group": "Pm-3n", "property": "electric field gradients and quadrupole couplings", "method": {"name": "r²SCAN", "program": "dft", "known_error": "These runs use's own PAW data, which differ from the ground state's."}, "notes": ["The gradients are for atoms at rest. Vzz is the tensor's principal value of largest size. A coupling is the size of eQVzz/h, for the isotope's tabulated quadrupole moment Q (Stone, IAEA, INDC(NDS)-0833, 2021). A site's number counts its element's sites in the structure's order.", "Spin–orbit coupling is left out, which can move the gradients at and beside Au. In our tests it moved some heavy elements' by next to nothing, and Bi's in Bi₂Se₃ by over half."], "structure": {"cell": {"a": 10.456}, "sites": [["Ba", "2a", 0, 0, 0], ["Ba", "6c", 0.25, 0, 0.5], ["Au", "6d", 0.25, 0.5, 0], ["Si", "16i", 0.1837, 0.1837, 0.1837], ["Si", "24k", 0, 0.1172, 0.3049]], "relaxed_in": "r²SCAN", "starting_structure": "a calculated one from the Materials Project"}, "values": {"sites": {"Ba1": {"Vzz_1e21_V_per_m2": 0.0}, "Ba2": {"Vzz_1e21_V_per_m2": -6.59, "asymmetry": 0.0, "isotope": "137Ba", "quadrupole_coupling_size_MHz": 37.6, "highest_NQR_line_MHz": 18.8}, "Au": {"Vzz_1e21_V_per_m2": -1.71, "asymmetry": 0.0, "Vzz_axis": "along ⟨100⟩", "isotope": "197Au", "quadrupole_coupling_size_MHz": 22.6, "highest_NQR_line_MHz": 11.3}, "Si1": {"Vzz_1e21_V_per_m2": -0.32, "asymmetry": 0.0}, "Si2": {"Vzz_1e21_V_per_m2": -2.65, "asymmetry": 0.26}}}, "ground_state": {"method": "r²SCAN", "program": "dft", "energy_above_hull_meV_per_atom": 0, "magnetic_order": "none"}, "notes_on_the_results": {"notes": ["Among the atoms of Au, Vzz lies along 3 different directions.", "By Löwdin's projections in the DFT code, Au's d orbitals hold 9.55 electrons, and dxy + dx²−y² − (dxz + dyz)/2 − dz² is +0.02, with z along the axis of Vzz. These counts move charge from anions to cations, so they compare only between sites with like neighbours, and to about 0.03 electron. A positive imbalance makes Vzz more positive, but uneven p orbitals, which aren't counted, often outweigh it.", "The gradient at Au is less sure than the known error says. Those of linear gold(I) were 11 to 38% too small, and those of square-planar gold(III) up to 1.9 mm/s off, most of all where the measured one is near zero.", "At Ba2, Si1 and Si2, a coarser mesh of k-points may change the gradient by up to a quarter, or by 0.04 × 10²¹ V/m² where it is small."]}, "run_times": {"this_property": ["r²SCAN single point with electric field gradients (54 atoms, 5×5×5 k-mesh): 1.9 min on 4 vCPUs (Intel Xeon).", "r²SCAN single point with electric field gradients on a coarser k-mesh as a check (54 atoms, 54 k-points): 68 s on 4 vCPUs (Intel Xeon).", "r²SCAN single point (54 atoms, 5×5×5 k-mesh): 39 s on 16 vCPUs (AMD EPYC).", "Together these used 22 vCPU-minutes."]}}